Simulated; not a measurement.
{"formula": "YIr3Zn2", "space_group": "P6/mmm", "property": "electric field gradients and quadrupole couplings", "method": {"name": "r²SCAN", "program": "dft", "known_error": "These runs use's own PAW data, which differ from the ground state's."}, "notes": ["The gradients are for atoms at rest. Vzz is the tensor's principal value of largest size. A coupling is the size of eQVzz/h, for the isotope's tabulated quadrupole moment Q (Stone, IAEA, INDC(NDS)-0833, 2021).", "Spin–orbit coupling is left out, which can move the gradients at and beside Ir. In our tests it moved some heavy elements' by next to nothing, and Bi's in Bi₂Se₃ by over half."], "caution": "Some of these results are doubtful; see the notes after them.", "values": {"sites": {"Y": {"Vzz_1e21_V_per_m2": 0.51, "asymmetry": 0.0}, "Ir": {"Vzz_1e21_V_per_m2": -25.8, "asymmetry": 0.45, "Vzz_axis": "at right angles to c", "isotope": "191Ir", "quadrupole_coupling_size_MHz": 509, "highest_NQR_line_MHz": 263}, "Zn": {"Vzz_1e21_V_per_m2": -8.63, "asymmetry": 0.0, "isotope": "67Zn", "quadrupole_coupling_size_MHz": 25.4, "highest_NQR_line_MHz": 7.63}}}, "structure": {"cell": {"a": 5.391, "c": 3.999}, "sites": [["Y", "1a", 0, 0, 0], ["Ir", "3g", 0.5, 0, 0.5], ["Zn", "2c", "1/3", "2/3", 0]], "relaxed_in": "r²SCAN", "starting_structure": "a calculated one from the Alexandria database"}, "ground_state": {"method": "r²SCAN", "program": "dft", "energy_above_hull_meV_per_atom": 126, "magnetic_order": "none"}, "notes_on_the_results": {"notes": ["By Löwdin's projections in the DFT code, Ir's d orbitals hold 8.25 electrons, and dxy + dx²−y² − (dxz + dyz)/2 − dz² is +0.30, with z along the axis of Vzz. These counts move charge from anions to cations, so they compare only between sites with like neighbours, and to about 0.03 electron. A positive imbalance makes Vzz more positive, but uneven p orbitals, which aren't counted, often outweigh it.", "The gradient at Ir is less sure than the known error says.", "At Y and Zn, a coarser mesh of k-points may change the gradient by up to a quarter, or by 0.04 × 10²¹ V/m² where it is small."]}, "run_times": {"this_property": ["r²SCAN single point with electric field gradients (6 atoms, 4,725 k-points): 35 s on 4 vCPUs (Intel Xeon).", "r²SCAN single point with electric field gradients on a coarser k-mesh as a check (6 atoms, 2,304 k-points): 22 s on 4 vCPUs (Intel Xeon).", "r²SCAN single point (6 atoms, 1,053 k-points): 21 s on 4 vCPUs (Intel Xeon).", "Together these used 5.2 vCPU-minutes."]}}